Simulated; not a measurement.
{"fragment": "CCO", "formula": "C2O", "face": "Rh(111)", "about": "Part of a network of reactions for the thermal atomic layer deposition of Rh on itself. The slab was cut from the crystal at rev-vdW-DF2's lattice (a = 3.811 Å), and is 6.6 Å thick, with its lowest 50% of atoms held. In rev-vdW-DF2's tests of this slab with Cl, CO and an adatom, a finer k-mesh than the energies' moved an energy of adsorption by up to 0.01 eV (0.6%), a wider cell (where the site was the same) by 0.04 eV (2.1%), and more held layers by 0.06 eV (3.0%), where the percentages are of those energies' mean size. The clean slab has no moment in rev-vdW-DF2, but r²SCAN+rVV10 has a magnetic state that is 3 meV an atom lower, which isn't used.", "method": "Plane-wave PAW DFT. rev-vdW-DF2 made the structures and vibrations, from starts that learned potentials proposed, and r²SCAN+rVV10, optB88-vdW and RPBE are single points on those structures. optB88-vdW is close kin to rev-vdW-DF2, so their agreement shows little, and RPBE has no dispersion, so it binds large fragments too weakly. A star marks what is adsorbed. Each fragment is alone in its cell on a clean face, where a film that grows is crowded and rough. Energies are electronic, with no zero-point energy unless they say so. The slab is Rh64, with its lowest 32 atoms held, in a cell of 1.01 nm² by 22.5 Å, with a dipole correction. Its k-mesh is 2×2 shifted for structures and 3×3 shifted for energies, which are extrapolated from a Gaussian smearing of 0.2 eV. Each energy had a search for lower electronic states. rev-vdW-DF2's also tested for a magnet, and the other methods have spin only where it found one. Free molecules and solids were relaxed in rev-vdW-DF2 too, in cells and meshes of their own, and each method has one cutoff for them and the slab. Atoms count as bonded within 1.22 times the sum of their covalent radii plus 0.1 Å, and hollows of different stacking aren't told apart. Wavenumbers are with the slab held still, so by the reduced mass the stretch of a bond to one of its atoms is too low, by up to about half where that atom is much the lighter.", "search": "The learned potential PET-MAD relaxed 48 starts, which were made by docking it at random sites. It then tried 32 changes to the lowest. Another learned potential relaxed 48 more starts. DFT relaxed 4 of the proposed structures.", "known_errors": ["Against 9 binding energies of H, O and small molecules on Ru, Rh and Ir, derived from measurements, the mean absolute error was 0.33 eV (29% of the mean size) in rev-vdW-DF2, 0.49 (43%) in r²SCAN+rVV10, 0.33 (29%) in optB88-vdW and 0.29 (25%) in RPBE. In rev-vdW-DF2, all of them were too strong. RPBE's error is mostly that of NH₃ and two alkanes, which it binds too weakly or not at all. In rev-vdW-DF2, 7 differences between them of over 0.2 eV (0.61 on average) were 25% off, and 100% had the right sign. So rev-vdW-DF2 missed our pass mark (0.2 eV and 25%, with differences under 50% off and 85% right in sign). Trends between faces are barely tested. No measured case had a halogen, a precursor or a large ligand, or was on Mo or a compound.", "No measured case had B, Si, P, a bare cluster or a C–C scission, and the error in an energy of formation grows with each atom.", "A random 75 early fragments were searched again, about three times as hard and from another seed. In rev-vdW-DF2 that found a state over 0.1 eV lower (3% of a mean formation energy) in 6 of them, by at most 0.8 eV. The larger ones among them had had about 50 to 65 starts on PET-MAD, where later ones have 112."], "formation_energy_eV": {"reaction": "2 CH4(g) + H2O(g) → CCO* + 5 H2(g)", "rev-vdW-DF2": 2.8, "r²SCAN+rVV10": 3.14, "optB88-vdW": 2.76, "RPBE": 3.44, "range": "0.68 eV, 22% of their mean size (0.38 eV without RPBE)", "signs": "agree"}, "in_rev-vdW-DF2": {"bonded": "C to 3 Rh", "bonds_to_the_slab_Å": {"C1–Rh(s)": [2.02, 2.03, 2.03]}, "own_bonds_Å": {"C1–C2": 1.33, "C2–O3": 1.16}, "bader_charge_e": -0.33, "bader_charges_e": {"C1": -0.18, "C2": 0.88, "O3": -1.03}, "work_function_eV": {"clean": 5.43, "with_it": 5.46}, "d_band_centre_of_the_bonded_atoms_when_clean_eV": -1.77, "largest_move_of_a_slab_atom_Å": 0.09, "wavenumbers_cm-1": "38 39 300 348 357 548 551 1206 2076", "poses_and_their_eV_above_it_on_the_structures_mesh": [["C to 3 Rh", 0.0], ["C to 3 Rh; C to 1 Rh", 0.02], ["C to 3 Rh; C to 1 Rh", 0.05]], "structure_Å": "C1 0.00 0.00 1.33; C2 0.02 0.01 2.67; O3 0.04 0.01 3.83; Rh(s) 1.39 0.78 0.08; Rh(s) 0.02 -1.59 0.08; Rh(s) -1.37 0.79 0.08"}, "run_times": ["a search for a fragment's poses with the learned potential PET-MAD (67 atoms): 142 s on 16 vCPUs (AMD EPYC).", "relaxations with a learned potential, and not DFT (67 atoms): 11 s on one shared H100.", "rev-vdW-DF2 relaxation of a slab, 5 runs (64 to 67 atoms): 27 to 54 s each on 16 vCPUs (AMD EPYC).", "rev-vdW-DF2 single point on a slab, with a search for lower electronic states, 3 runs (64 to 67 atoms): 21 to 254 s each on 16 vCPUs (AMD EPYC).", "r²SCAN+rVV10 single point on a slab, with a search for lower electronic states, 2 runs (64 to 67 atoms): 103 to 108 s each on 16 vCPUs (AMD EPYC).", "optB88-vdW single point on a slab, with a search for lower electronic states, 2 runs (64 to 67 atoms): 43 to 47 s each on 16 vCPUs (AMD EPYC).", "RPBE single point on a slab, with a search for lower electronic states, 2 runs (64 to 67 atoms): 26 to 36 s each on 16 vCPUs (AMD EPYC).", "rev-vdW-DF2 force constants of an adsorbate by finite differences in the DFT code (67 atoms): 179 s on 16 vCPUs (AMD EPYC)."]}